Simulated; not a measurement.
{"formula": "PtAlSe4", "space_group": "P2/m", "property": "Bader charges", "method": {"name": "r²SCAN+rVV10, with Bader's analysis of the density", "program": "our DFT code", "known_error": "In our tests on over 100 crystals, our DFT code's and VASP's mean charges of an element differed by 0.01 e in the median, and by about 0.3 e at most, in perchlorates, where our DFT code's match a calculation with all the electrons."}, "notes": ["Sites are numbered by element in the order of the structure's list, and are given only where an element's atoms differ by 0.05 e or more.", "A Bader charge is not an oxidation state: in a salt it's usually smaller, and in an alloy it also counts how the atoms share the space.", "Our own script averages the atoms' charges, and gives any maximum of the density on a bond between two like atoms of a non-metal or metalloid to those atoms.", "Electrons between the atoms, as in an electride, count as an atom's unless the density has a maximum there.", "The values leave out spin–orbit coupling."], "structure": {"cell": {"a": 6.226, "b": 3.811, "c": 6.443, "beta": 121.41}, "sites": [["Pt", "1a", 0, 0, 0], ["Al", "1e", 0.5, 0.5, 0], ["Se", "2m", 0.4686, 0, 0.2465], ["Se", "2n", 0.0272, 0.5, 0.7599]], "relaxed_in": "r²SCAN+rVV10", "starting_structure": "a calculated one from the Alexandria database"}, "values": {"mean_charges_e": {"Pt": 0.18, "Al": 2.21, "Se": -0.6}, "charges_of_unlike_sites_e": {"Se1": -0.74, "Se2": -0.45}, "mean_basin_volumes_Å3": {"Pt": 17.6, "Al": 5.5, "Se": 26.9}}, "ground_state": {"method": "r²SCAN+rVV10", "program": "our DFT code", "energy_above_hull_meV_per_atom": 63, "magnetic_order": "none"}, "run_times": {"this_property": ["Our DFT code, r²SCAN+rVV10 single point with Bader charges (6 atoms, 704 k-points): 14 s on 16 vCPUs (AMD EPYC)."]}}